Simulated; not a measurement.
{"formula": "Pt8Cu3B2", "space_group": "C2/m", "property": "orbital make-up of the electronic states", "method": {"name": "r²SCAN, with Löwdin's projections of the states", "program": "our DFT code", "known_error": "In our tests on 61 crystals, our DFT code and VASP agreed within 0.05 eV on a centre and 1 point on a share nine times in ten, but another choice of orbitals often changes a share by 10 to 60% of itself, and typically moves a centre by 0.1 eV, or by 0.3 for an early metal's d and 0.7 for a metal's p."}, "notes": ["Our DFT code projects the states on free atoms' orbitals, made orthogonal by Löwdin's method, and our own script averages over energy, so counts and shares are approximate.", "A shell's centre is the mean energy of the middle 80% of its filled states, over all its element's atoms, and its marks are the means around their 10% and 90% points. Its count includes its share of the bonds, so a formally empty shell has one too.", "Energies are from the Fermi level, and states are counted down to −12 eV, or −17 for B 2p. A shell may have gaps between its marks, so its centre is a mean and needn't be a level. Weight in a distant band can pull a mark far out, and the centre too.", "Densities of states are of both spins, and are converged to about 5%, except beside narrow peaks and in dips. Those at the Fermi level are averaged over about 0.1 eV, so beside a steep edge they take in its tail.", "The rest of the states lies in shells that aren't named, such as most elements' outer s, or in no orbital, as between the atoms. Most metals' empty p shells aren't projected on, so their neighbours' counts and shares take in part of that weight.", "These states are calculated without spin–orbit coupling, which would split Pt 5d."], "values": {"filled_shells": {"Pt 5d": {"electrons_per_atom": 9.0, "centre_eV": -3.33, "lower_mark_eV": -6.0, "upper_mark_eV": -1.0}, "Cu 3d": {"electrons_per_atom": 9.7, "centre_eV": -2.53, "lower_mark_eV": -4.4, "upper_mark_eV": -1.0}, "B 2p": {"electrons_per_atom": 2.4, "centre_eV": -5.39, "lower_mark_eV": -7.1, "upper_mark_eV": -1.8}}, "states_at_the_fermi_level_per_eV_per_atom": 0.41, "mean_states_per_eV_per_atom_in_ranges_from_the_fermi_level": {"−1.5 to 0 eV": 1.11, "−0.3 to 0 eV": 0.48, "0 to 0.3 eV": 0.39, "0 to 1.5 eV": 0.31}, "shares_at_the_fermi_level_percent": {"Pt 5d": 62, "Cu 3d": 11, "B 2p": 5, "the rest": 22}, "states_at_the_fermi_level_per_eV_per_atom_of_its_element": {"Pt 5d": 0.41, "Cu 3d": 0.2, "B 2p": 0.13}}, "structure": {"cell": {"a": 12.104, "b": 7.956, "c": 3.874, "beta": 100.68}, "sites": [["Pt", "4i", 0.1596, 0, 0.5901], ["Pt", "4i", 0.3825, 0, 0.4446], ["Pt", "8j", 0.1447, 0.2484, 0.081], ["Cu", "2a", 0, 0, 0], ["Cu", "4h", 0, 0.2233, 0.5], ["B", "4i", 0.3119, 0, 0.9162]], "relaxed_in": "r²SCAN", "starting_structure": "a calculated one from the Alexandria database"}, "ground_state": {"method": "r²SCAN", "program": "our DFT code", "energy_above_hull_meV_per_atom": 85, "magnetic_order": "none"}, "notes_on_the_results": {"notes": ["Within 1.5 eV of the Fermi level the density of states, per eV and atom and averaged over about 0.1 eV, is highest (1.86) at −1.45 eV. Within 1.5 eV of the Fermi level it is lowest (0.22) at the upper end of that range."]}, "run_times": {"this_property": ["Our DFT code, r²SCAN single point with density of states (13 atoms, 324 k-points, 1,700-point k-mesh for the density of states): 81 s on 16 vCPUs (Intel Xeon)."]}}